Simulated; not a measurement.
{"formula": "LaVO4", "space_group": "I4_1/amd", "property": "electric field gradients and quadrupole couplings", "method": {"name": "r²SCAN", "program": "dft", "known_error": "In our tests on 74 crystals, 83 quadrupole couplings of various elements lay typically 10% from the measured ones, and within 25% four times in five, though small ones can be far off."}, "notes": ["The gradients are for atoms at rest. Vzz is the tensor's principal value of largest size. A coupling is the size of eQVzz/h, for the isotope's tabulated quadrupole moment Q (Stone, IAEA, INDC(NDS)-0833, 2021).", "The remaining notes are on the crystal's structure and ground state.", "In our tests on thirteen oxides of pentavalent V, the gap in r²SCAN was from 13% narrower than the measured one to 30% wider, and more often wider."], "structure": {"origin_choice": 2, "cell": {"a": 7.468, "c": 6.542}, "sites": [["La", "4a", 0, 0.75, 0.125], ["V", "4b", 0, 0.25, 0.375], ["O", "16h", 0, 0.0731, 0.2087]], "relaxed_in": "r²SCAN", "starting_structure": "a calculated one from the Materials Project"}, "values": {"sites": {"La": {"Vzz_1e21_V_per_m2": 0.095, "asymmetry": 0.0, "isotope": "139La", "quadrupole_coupling_size_MHz": 0.474, "highest_NQR_line_MHz": 0.102}, "V": {"Vzz_1e21_V_per_m2": -4.59, "asymmetry": 0.0, "Vzz_axis": "along c", "isotope": "51V", "quadrupole_coupling_size_MHz": 5.77, "highest_NQR_line_MHz": 1.24}, "O": {"Vzz_1e21_V_per_m2": 1.94, "asymmetry": 0.48, "isotope": "17O", "quadrupole_coupling_size_MHz": 1.2, "highest_NQR_line_MHz": 0.345}}}, "ground_state": {"method": "r²SCAN", "program": "dft", "energy_above_hull_meV_per_atom": 0, "magnetic_order": "none"}, "notes_on_the_results": {"notes": ["By Löwdin's projections, V's d orbitals hold 3.27 electrons, and dxy + dx²−y² − (dxz + dyz)/2 − dz² is −0.04, with z along the axis of Vzz. These counts move charge from anions to cations, so they compare only between sites with like neighbours, and to about 0.03 electron. A positive imbalance makes Vzz more positive, but uneven p orbitals, which aren't counted, often outweigh it."]}, "run_times": {"this_property": ["r²SCAN single point with electric field gradients (12 atoms, 6×6×6 k-mesh): 10 s on 4 vCPUs (Intel Xeon).", "r²SCAN single point (12 atoms, 6×6×6 k-mesh): 5 s on 4 vCPUs (AMD EPYC).", "Together these used 60 vCPU-seconds."]}}